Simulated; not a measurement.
{"formula": "Ta4AlC3", "space_group": "P6_3/mmc", "property": "the optical frequencies, with the atoms that move in each", "method": {"name": "lattice dynamics at Γ, starting from the crystal as relaxed in r²SCANh", "program": "our DFT code", "run_in": "r²SCANh", "as_run": ["Our DFT code calculated the vibrations at Γ from displacements in r²SCANh, for the relaxed crystal. No second code here has checked a metal's vibrations in a hybrid."], "in_general": "The harmonic frequencies at the zone centre of the primitive cell are calculated in the ground state's own method and magnetic order, for a metal or an insulator. They leave out the longitudinal shift, anharmonicity and the rest of the zone, so they can't show that a crystal is stable. Against 15 or more crystals' measurements, r²SCAN's and HSE06's highest frequency was typically 2 or 3% off, more if soft. Our DFT code gives the force constants, or VASP the forces on displaced atoms, from which our own scripts take them. The scripts impose the crystal's symmetry and the acoustic sum rule, and find the modes.", "caveats": ["Two forms have this group. This is β, with some Ta in trigonal prisms of C, and α is calculated apart."]}, "notes": ["Our DFT code calculated the vibrations at Γ from displacements in r²SCANh, for the relaxed crystal. No second code here has checked a metal's vibrations in a hybrid."], "values": {"lowest_optical_vibration_at_Γ_in_cm⁻¹": 42, "highest_vibration_at_Γ_without_the_longitudinal_shift_in_cm⁻¹": 722}, "structure": {"cell": {"a": 3.081, "c": 24.592}, "sites": [["Ta", "4f", "1/3", "2/3", 0.0546], ["Ta", "4f", "1/3", "2/3", 0.6595], ["Al", "2c", "1/3", "2/3", 0.25], ["C", "2a", 0, 0, 0], ["C", "4e", 0, 0, 0.1103]], "relaxed_in": "r²SCANh", "starting_structure": "a calculated one from the Materials Project"}, "notes_on_the_results": {"notes": ["Optical vibrations at Γ in cm⁻¹, each with the element that has the largest share of its kinetic energy: 42 (×2, 95% Ta), 46 (×2, 92% Ta), 64 (95% Ta), 72 (×2, 97% Ta), 95 (×2, 95% Ta), 99 (92% Ta), 106 (×2, 99% Ta), 126 (×2, 98% Ta), 131 (×2, 100% Ta), 133 (98% Ta), 168 (96% Ta), 185 (99% Ta), 191 (×2, 93% Al), 192 (×2, 93% Al), 207 (99% Ta), 216 (100% Ta), 352 (93% Al), 352 (93% Al), 553 (95% C), 558 (95% C), 567 (×2, 96% C), 568 (×2, 96% C), 629 (×2, 98% C), 629 (×2, 98% C), 642 (×2, 97% C), 642 (×2, 97% C), 658 (97% C), 659 (98% C), 720 (99% C), 722 (99% C).", "Each element's frequency in cm⁻¹, if one of its atoms moved in every primitive cell, all in step, with the other atoms held, as a root mean square over sites and directions: Ta 147, Al 249 and C 617. That leaves out the forces between an atom and its own copies, the nearest 3.1 Å away, so an atom that moved alone could be far faster. The root mean square of all the frequencies at Γ, with the three acoustic ones as zero, is 402 cm⁻¹."]}, "run_times": {"this_calculation": ["Our DFT code, r²SCANh finite-difference Γ-point phonons with their ground state (16 atoms, 512 k-points): 31 min on 32 vCPUs (AMD EPYC).", "Our DFT code, r²SCAN single point with band energies (16 atoms, 338 k-points, bands at 116 k-points): 6 s on 16 vCPUs (AMD EPYC).", "Together these used 17 vCPU-hours."]}}